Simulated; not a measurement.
{"formula": "CuAg2", "space_group": "P4/nmm", "property": "orbital make-up of the electronic states", "method": {"name": "r²SCAN, with Löwdin's projections of the states", "program": "our DFT code", "known_error": "In our tests on 61 crystals, our DFT code and VASP agreed within 0.05 eV on a centre and 1 point on a share nine times in ten, but another choice of orbitals often changes a share by 10 to 60% of itself, and typically moves a centre by 0.1 eV, or by 0.3 for an early metal's d and 0.7 for a metal's p."}, "notes": ["Our DFT code projects the states on free atoms' orbitals, made orthogonal by Löwdin's method, and our own script averages over energy, so counts and shares are approximate.", "A shell's centre is the mean energy of the middle 80% of its filled states, over all its element's atoms, and its marks are the means around their 10% and 90% points. Its count includes its share of the bonds, so a formally empty shell has one too.", "Energies are from the Fermi level, and states are counted down to −12 eV. A shell may have gaps between its marks, so its centre is a mean and needn't be a level. Weight in a distant band can pull a mark far out, and the centre too.", "Densities of states are of both spins, and are converged to about 5%, except beside narrow peaks and in dips. Those at the Fermi level are averaged over about 0.1 eV, so beside a steep edge they take in its tail."], "caution": "Some of these results are doubtful; see the notes after them.", "values": {"filled_shells": {"Cu 3d": {"electrons_per_atom": 9.8, "centre_eV": -2.78, "lower_mark_eV": -4.3, "upper_mark_eV": -1.8}, "Ag 4d": {"electrons_per_atom": 9.9, "centre_eV": -4.87, "lower_mark_eV": -6.3, "upper_mark_eV": -3.4}}, "states_at_the_fermi_level_per_eV_per_atom": 0.27, "mean_states_per_eV_per_atom_in_ranges_from_the_fermi_level": {"−1.5 to 0 eV": 0.28, "−0.3 to 0 eV": 0.26, "0 to 0.3 eV": 0.28, "0 to 1.5 eV": 0.27}, "shares_at_the_fermi_level_percent": {"Cu 3d": 11, "Ag 4d": 10, "the rest": 79}, "states_at_the_fermi_level_per_eV_per_atom_of_its_element": {"Cu 3d": 0.086, "Ag 4d": 0.04}}, "structure": {"origin_choice": 2, "cell": {"a": 2.857, "c": 11.283}, "sites": [["Cu", "2c", 0.25, 0.25, 0.0624], ["Ag", "2c", 0.25, 0.25, 0.407], ["Ag", "2c", 0.25, 0.25, 0.7795]], "relaxed_in": "r²SCAN", "starting_structure": "a calculated one from the Open Quantum Materials Database"}, "ground_state": {"method": "r²SCAN", "program": "our DFT code", "energy_above_hull_meV_per_atom": 53, "magnetic_order": "none"}, "notes_on_the_results": {"notes": ["Within 1.5 eV of the Fermi level the density of states, per eV and atom and averaged over about 0.1 eV, is highest (0.34) at the lower end of that range. Within 1.5 eV of the Fermi level it is lowest (0.24) at the upper end of that range.", "The rest of the states lies in shells that aren't named, such as most elements' outer s, or in no orbital, as between the atoms. At the Fermi level it is so large that the named shells are a poor description. Most metals' empty p shells aren't projected on, so their neighbours' counts and shares take in part of that weight.", "The remaining notes are on the crystal's structure and ground state.", "Another structure of this formula, one from OQMD in space group I4/mmm, lies 11 meV per atom below the crystal."]}, "run_times": {"this_property": ["Our DFT code, r²SCAN single point with density of states (6 atoms, 576 k-points, 3,174-point k-mesh for the density of states): 42 s on 4 vCPUs (AMD EPYC)."]}}